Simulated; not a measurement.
{"formula": "FeRh8", "space_group": "I4/mmm", "property": "optical response and colour of a metal", "method": {"name": "r²SCAN", "program": "dft", "known_error": "In our tests on 21 metals, its reflectance near 633 nm missed the measured one by 4 percentage points in the median, but by 19 to 28 in copper, TiN and AuAl₂, and in an earlier test by 38 in VN."}, "notes": ["The spectrum is that of independent particles, without local fields or spin–orbit coupling. The free electrons' damping isn't calculated, but taken as 0.1 eV. The transitions between bands are smeared by 0.1 eV, and their lifetimes, which would smooth peaks and dips, are left out.", "A reflectance is a flat surface's at normal incidence, and the colour is that of its mirror reflection in daylight. They and ε are means over polarisations. The film is free-standing and has that mean ε, and the sunlight is AM1.5G. The sphere is far smaller than the wavelength, and a value for a range is a mean over photon energy.", "These are the figures of the magnetic order that is given, and can change much with that order. The plasma energy and colour can be far off if the moments are false.", "The lowest plasmon is taken as the first energy at which ε₁ rises through zero with an ε₂ under 2, or under 5 if that zero is sharp. The strongest peak of energy loss can lie far higher. Over 8 eV ε₁ often grazes zero, so the plasmon can be many eV wide, and another zero could have counted. Its energy hasn't been tested against measurement.", "The remaining notes are on the crystal's structure and ground state.", "r²SCAN puts the magnetic metals Cr, Fe and Co too low in energy beside many of their compounds, so one that has been made can seem unstable, most of all where that element is among its competing phases.", "r²SCAN can give a metal moments that are too large, or that the real one lacks, and can choose the wrong order."], "structure": {"cell": {"a": 8.039, "c": 3.788}, "sites": [["Fe", "2a", 0, 0, 0], ["Rh", "8h", 0.3347, 0.3347, 0], ["Rh", "8i", 0.3323, 0, 0]], "relaxed_in": "r²SCAN", "starting_structure": "a calculated one from the Alexandria database"}, "values": {"unscreened_plasma_energy_of_free_electrons_eV": 5.05, "least_unscreened_plasma_energy_over_polarisations_eV": 4.92, "polarisation_of_plasmon_and_onset": "none, as they are those of the mean ε", "lowest_plasmon_eV": 8.93, "interband_onset_eV": null, "reflectance_percent": {"450 nm": 77, "550 nm": 80, "633 nm": 81, "650 nm": 81}, "permittivity_at_633_nm": {"ε1": -36, "ε2": 34}, "interband_ε2": {"0.5 eV": 249, "0.75 eV": 127, "1 eV": 96, "1.25 eV": 76, "1.5 eV": 58, "2 eV": 32, "3 eV": 16, "5 eV": 4.1}, "plasmonic_quality_−ε1/ε2_at_633_nm": 1.0, "colour_CIELAB": {"L*": 92, "a*": 0, "b*": 2, "C*": 2}, "sunlight_absorbed_by_an_opaque_piece_percent": 18, "daylight_through_a_10_nm_film_percent": 10, "width_of_hyperbolic_range_eV": 0.0, "absorption_of_a_small_sphere_in_water_um2_per_um3": {"400 to 700 nm": 6.5, "700 to 1350 nm": 1.5}, "mean_interband_ε2_from_800_to_2500_nm": 107}, "ground_state": {"method": "r²SCAN", "program": "dft", "energy_above_hull_meV_per_atom": 35, "magnetic_order": "ferromagnetic"}, "notes_on_the_results": {"notes": ["The free electrons' plasma energy is 5.05 eV (4.9 across c and 5.3 along c). With the transitions between bands, the lowest plasmon lies at 8.93 eV, where the mean ε₁ rises through zero and ε₂, with the free electrons' part, is 1.3.", "The mean ε₂ of the transitions between bands is already over 1 at 0.3 eV, the lowest energy that is looked at, so no onset is given. A clear window, in which it stays under 1 just above the plasmon, is looked for only where the plasmon lies under 5 eV.", "The absorption of a small sphere of it in water has no strong, clear peak between 0.5 and 5 eV, but rises to 89 μm² per μm³ by 5 eV. The sphere's plasmon needs ε₁ near −3.5 and a small ε₂."]}, "run_times": {"this_property": ["r²SCAN single point with independent-particle optics (9 atoms, 1,280 k-points, 640-point k-mesh for the optics, 165 bands, k·p interpolation between the k-points, spin-polarised): 67 s on 16 vCPUs (AMD EPYC)."]}}